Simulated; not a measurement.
{"title": "GaF₃ leaving (*AsH)(*F)GaF₂, on bare GaAs(110) (after 3 HF)", "sort": "desorption of a product", "process": "chemical etching, by neutral molecules or atoms in a vacuum, with no ions, light or solvent", "equation": "(*AsH)(*F)GaF₂ → the surface without it + GaF₃(g)", "notation": "A star marks an atom that is bound to the rest of the solid, a dot a dangling bond, and (g) one molecule or atom in the gas.", "surface": "bare GaAs(110). The surface had already been through *Ga + *As + HF(g) → *Ga–F + *As–H. Then came *GaF + *As + HF(g) → *GaF–F + *As–H. Then came *GaF₂ + *As + HF(g) → *GaF₂–F + *As–H. Each earlier step gave the lowest such product that a search found, whatever its barrier. A freer search of one of those steps ended with another bond broken, and the search for this step didn't start from that form, whatever its energy.", "series": [{"series": "A surface atom desorbs with its end groups (the earlier steps: 3 × HF on one cation; what leaves with it: F₃)", "what_changes": "the surface and its site", "here": "bare GaAs(110); Ga"}, {"series": "A surface atom desorbs with its end groups (the surface: bare GaAs(110); the earlier steps: 3 × HX on one Ga; what leaves with it: X₃; the atom: Ga)", "what_changes": "the halogen X", "here": "F"}], "method": {"slab": "The slab was cut from the bulk crystal, with 5 atomic layers and a bare, relaxed back. The lowest 2 are held. For this record DFT relaxed all but the 24 held atoms of the slab's 66 (Ga₃₀As₃₀H₃F₃), in a periodic cell of 11.98 by 11.30 Å at 90° (1.35 nm²) that is 25 Å high. The cell's sides and the held atoms' places were set beforehand, with our DFT code, another plane-wave PAW code.", "dft": "Plane-wave PAW DFT in VASP 6.6.1, with a cutoff of 500 eV, a 2×2 mesh of k-points shifted from Γ by 0.5 and 0.5 of a step, Gaussian smearing of 0.01 eV and a dipole correction. Each gas is one molecule in a box, at the same cutoff. The PAW datasets are VASP's As_GW, As_d, F_GW_new, Ga_d and H_GW, whose projectors are applied in real space on slabs. Of an element's two, the one with the d shell as valence is for its atoms in the bonds that the search named, those that leave, those bound to N, O or F before the step, and a gas's. Structures were converged on r²SCAN+rVV10's own forces, to 0.045 eV/Å unless a doubt says otherwise, by our optimiser, in which a learned potential only chooses the next point. Each energy is then a single point from a fresh start, with its total moment held at a whole number. Where a closed shell on a slab had orbitals that polarise easily, or a narrow gap, a start with opposed moments was tried too, and a triplet if that won, if the gap was narrow or, in r²SCAN+rVV10, if one atom had filled and empty levels close together. A molecule with a small gap was tried at other total moments. Other methods began from r²SCAN+rVV10's moments, and on a slab kept an open shell's total. The lowest state is given, and that search can miss a lower one. The values in HSE06-D3(BJ), rev-vdW-DF2 and RPBE are such single points on r²SCAN+rVV10's structures, and not those methods' own minima or saddles. RPBE has no dispersion term, so can put a state that dispersion binds, as it does a large adsorbed molecule, far too high. Short launches in RPBE start each run, seed its spins, and print the charges of r²SCAN+rVV10's orbitals, which they then hold still. Their energies and forces, of which VASP can warn, aren't used. HSE06's exact exchange is on VASP's coarser grid (PRECFOCK = Fast), which by an estimate puts about 1% of such cases off by 0.02 to 0.05 eV, or over 10% of a small value.", "search": "Paths were searched with the potential PET-MAD (PET-MAD-S 1.6, learned from r²SCAN without spin), with D3(BJ) added. From 1 choice of reacting atoms it relaxed 96 poses with the bonds half made, tried to climb from 2 of them to saddles, and drove the bonds from 10 other starts, and found 10 paths, repeats included. 2 of the lowest paths were then tried in DFT. The record gives the lowest, preferring those without side reactions. Each saddle has a negative curvature in DFT, and was followed down on both sides. A lower path, or another reaction altogether, may exist. Beside those counts, a second search from 22 new starts, with another learned potential, offered DFT one further path. The lowest product was also sought by a second search, from new starts.", "zero_point_terms": "They are harmonic, from the vibrations of 10 atoms at and around the reacting bonds, with all the others held. DFT's are from central differences of 0.03 Å, which soften the turning of an X–H, so that a free H₂'s or HF's reads up to about 200i cm⁻¹. "}, "known_errors": ["This sort of step hasn't been checked against measurements. Where 17 saddles from the same search were set against experiments, mostly for small molecules on silicon and metals, r²SCAN+rVV10's energy from the gas was off by 0.38 eV on average (70% of their mean size), and too low in 16. These checks, and any counts of repeated searches, are from calculations in our DFT code, another code. The quickest 26 of 28 steps that were searched afresh in both codes had the same sort of outcome, though in one a search found only a part of the path. Their r²SCAN+rVV10 barriers and other energies differed by a mean 0.018 eV (under 2%), and by at most 0.05 eV but for two reaction energies (0.13 and 0.28 eV), whose searches probably found different products. The other 2 weren't compared.", "In a random 44 steps with a whole barrier, a harder search from another seed moved that by a mean 0.04 eV (3%), and lowered no highest saddle by over 0.05 eV, but in two it found only a barrier 0.3 or 0.5 eV (5 or 48%) higher. Of eight with a partial or stray path, it lowered one by 1.05 eV (75% of those barriers' mean). Of 11 with no barrier, it gave a saddle in one. ", "Energies are electronic ones, extrapolated to no smearing, with no zero-point, thermal or entropy terms and no spin–orbit coupling. They hold for this slab and coverage, and the slab's size wasn't varied for this case.", "A surface that earlier steps prepared may not be in its lowest form. "], "reacting_bonds": {"mechanism_searched": "The reacting Ga atom and its F₃ are drawn away from every atom that holds them. They may rest on others before they desorb.", "site_and_mechanism": "directly", "bonds_to_break": ["Ga49–As59", "F65–Ga53"]}, "outcome": "One saddle was found on the path. The step's largest rise is from the surface before the step to the products apart. The group first moves to another site (Ga49–As55 and Ga51–F61 formed), so the saddles are those of that move, and not of its leaving.", "values": [{"quantity": "barrier, for a move to another site", "definition": "The energy of the saddle less that of the surface before the step.", "eV": {"r²SCAN+rVV10": 0.59, "HSE06-D3(BJ)": 0.54, "rev-vdW-DF2": 0.54, "RPBE": 0.66}, "agreement": "The slab's 3 methods with dispersion span 0.05 eV, or 8% of r²SCAN+rVV10's value.", "zero_point_term_to_add_eV": {"r²SCAN+rVV10": -0.03}}, {"quantity": "reverse barrier, for a move to another site", "definition": "The energy of the saddle less that of the path's end.", "eV": {"r²SCAN+rVV10": 0.54, "HSE06-D3(BJ)": 0.5, "rev-vdW-DF2": 0.52, "RPBE": 0.65}, "agreement": "The slab's 3 methods with dispersion span 0.04 eV, or 7% of r²SCAN+rVV10's value.", "zero_point_term_to_add_eV": {"r²SCAN+rVV10": -0.01}}, {"quantity": "largest rise", "definition": "Each method's own largest rise from one state to a later one, between the reactants and the products, among the states that it calculated. In r²SCAN+rVV10 it's from the surface before the step to the products apart.", "eV": {"r²SCAN+rVV10": 2.01, "HSE06-D3(BJ)": 1.92, "rev-vdW-DF2": 1.68, "RPBE": 0.97}, "agreement": "The slab's 3 methods with dispersion span 0.33 eV, or 16% of r²SCAN+rVV10's value.", "zero_point_term_to_add_eV": {"r²SCAN+rVV10": -0.04}}, {"quantity": "reaction energy", "definition": "The energy of the products apart less that of the surface before the step. It's negative where the step releases energy. The surface after is the lowest of 2 relaxed forms.", "eV": {"r²SCAN+rVV10": 2.01, "HSE06-D3(BJ)": 1.92, "rev-vdW-DF2": 1.68, "RPBE": 0.97}, "agreement": "The slab's 3 methods with dispersion agree on the sign, and span 0.33 eV, or 16% of r²SCAN+rVV10's value. RPBE, without dispersion, has the same sign as r²SCAN+rVV10.", "zero_point_term_to_add_eV": {"r²SCAN+rVV10": -0.04}}, {"quantity": "reaction energy before anything leaves, for a move to another site", "definition": "The energy of the path's end less that of the surface before the step.", "eV": {"r²SCAN+rVV10": 0.04, "HSE06-D3(BJ)": 0.04, "rev-vdW-DF2": 0.02, "RPBE": 0.01}, "agreement": "The slab's 3 methods with dispersion agree on the sign, and span 0.02 eV.", "zero_point_term_to_add_eV": {"r²SCAN+rVV10": -0.01}}, {"quantity": "desorption energy of what leaves", "definition": "The energy of the products apart less that of the path's end. It includes the surface's relaxation afterwards, and no barrier to it was searched for.", "eV": {"r²SCAN+rVV10": 1.97, "HSE06-D3(BJ)": 1.88, "rev-vdW-DF2": 1.66, "RPBE": 0.95}, "agreement": "The slab's 3 methods with dispersion agree on the sign, and span 0.31 eV, or 16% of r²SCAN+rVV10's value. RPBE, without dispersion, has the same sign as r²SCAN+rVV10.", "zero_point_term_to_add_eV": {"r²SCAN+rVV10": -0.02}}], "notes": ["A separate search over sites and conformers found no product of this equation alone that lies more than 0.05 eV below this path's."], "states": {"about": "All of these are r²SCAN+rVV10's, unless a key names another method. An atom's number is its place in the cell, and a bonded neighbour is any atom within about 1.3 times the sum of the covalent radii, which at a saddle can be a mere contact. Energies count from the surface before the step, with any arriving gas far away. An imaginary wavenumber is from DFT's curvature along a direction that the optimiser's model gave, so its size is roughly a lower limit. Stiff vibrations are the harmonic ones above 1300 cm⁻¹, of the atoms around the reacting bonds alone. A slab's gap and edges are those of the whole thin slab at its k-points, surface states and underside included, so they aren't the material's own. Those points omit Γ, so they can overstate even the slab's gap, and serve only to compare states. Where a molecule has no bound empty level, its LUMO is a state of its box. The dipole is the whole cell's, and is positive where its positive end is on top. Bader's charges are from VASP's smooth valence density, in basins that critic2 found, and in tests lay up to 0.23 e from those of our DFT code (about 6% of Si's, and 10% of H's). ", "in_order": [{"state": "the surface before the step", "is": "a minimum", "energy_eV": 0.0, "lengths_Å": {"Ga49–As59": 2.41, "F65–Ga53": 2.0}, "stiff_vibrations_per_cm": [2172], "bonded_neighbours_Å": {"Ga49": "F63 1.75, F61 1.76, F65 1.94, As59 2.41", "Ga53": "F65 2.00, As57 2.40, As47 2.43, As59 2.46", "As59": "H64 1.52, Ga49 2.41, Ga53 2.46, Ga38 2.47", "F65": "Ga49 1.94, Ga53 2.00"}, "bader_charges_e": {"Ga49": 1.75, "Ga53": 0.91, "As59": -0.3, "F65": -0.76}, "gap_eV": {"r²SCAN+rVV10": 1.73, "HSE06-D3(BJ)": 2.1}, "band_edges_from_the_vacuum_eV": {"r²SCAN+rVV10": {"highest_filled": -6.05, "lowest_empty": -4.33}, "HSE06-D3(BJ)": {"highest_filled": -6.24, "lowest_empty": -4.14}}, "dipole_e_Å": -0.37}, {"state": "the path's start", "is": "a minimum", "energy_eV": 0.0, "lengths_Å": {"Ga49–As59": 2.41, "F65–Ga53": 2.0}}, {"state": "the saddle", "is": "a saddle", "energy_eV": 0.59, "lengths_Å": {"Ga49–As59": 2.79, "F65–Ga53": 3.68}, "stiff_vibrations_per_cm": [2143], "bonded_neighbours_Å": {"Ga49": "F63 1.78, F61 1.81, F65 1.81, As55 2.69, As59 2.79, As43 3.02", "Ga53": "As57 2.40, As59 2.40, As47 2.41", "As59": "H64 1.52, Ga53 2.40, Ga38 2.44, Ga49 2.79", "F65": "Ga49 1.81"}, "bader_charges_e": {"Ga49": 1.81, "Ga53": 0.67, "As59": -0.16, "F65": -0.76}, "gap_eV": {"r²SCAN+rVV10": 1.74, "HSE06-D3(BJ)": 2.1}, "dipole_e_Å": -0.45, "other_bonds_since_the_reactants": "As43–Ga49 and Ga49–As55 formed"}, {"state": "the path's end", "is": "a minimum", "energy_eV": 0.04, "lengths_Å": {"Ga49–As59": 3.99, "F65–Ga53": 5.13}, "stiff_vibrations_per_cm": [2089], "bonded_neighbours_Å": {"Ga49": "F63 1.76, F65 1.76, F61 1.94, As55 2.42", "Ga53": "As57 2.39, As59 2.40, As47 2.42", "As59": "H64 1.53, Ga53 2.40, Ga38 2.45", "F65": "Ga49 1.76"}, "bader_charges_e": {"Ga49": 1.76, "Ga53": 0.64, "As59": -0.13, "F65": -0.74}, "gap_eV": {"r²SCAN+rVV10": 1.73, "HSE06-D3(BJ)": 2.1}, "dipole_e_Å": -0.37, "other_bonds_since_the_reactants": "Ga49–As55 and Ga51–F61 formed"}, {"state": "the surface after the step", "is": "a minimum", "stiff_vibrations_per_cm": [2080], "bonded_neighbours_Å": {"Ga53": "As57 2.39, As59 2.40, As47 2.42", "As59": "H64 1.54, Ga53 2.40, Ga38 2.46"}, "bader_charges_e": {"Ga53": 0.63, "As59": -0.13}, "gap_eV": {"r²SCAN+rVV10": 1.69, "HSE06-D3(BJ)": 2.06}, "band_edges_from_the_vacuum_eV": {"r²SCAN+rVV10": {"highest_filled": -5.25, "lowest_empty": -3.56}, "HSE06-D3(BJ)": {"highest_filled": -5.41, "lowest_empty": -3.35}}, "dipole_e_Å": 0.23}, {"state": "the leaving gas", "is": "a molecule of GaF₃", "bonded_neighbours_Å": {"Ga49": "F61 1.73, F65 1.73, F63 1.73", "F65": "Ga49 1.73"}, "bader_charges_e": {"Ga49": 2.03, "F65": -0.68}, "homo_lumo_gap_eV": {"r²SCAN+rVV10": 6.93, "HSE06-D3(BJ)": 8.45}}]}, "structures": {"about": "Positions in Å of the reacting groups and the atoms that hold them, with the vacuum along +z. The minima and saddles are r²SCAN+rVV10's. The slab is periodic in its plane, so two bonded atoms may be printed a cell apart.", "the path's start": "Ga38 2.07 2.87 12.11; As43 3.98 -1.19 12.49; As47 -0.02 -1.43 12.24; Ga49 2.37 -0.13 15.82; Ga51 -4.03 0.40 13.84; Ga53 -0.18 0.22 14.02; As55 5.83 1.40 14.36; As57 -2.08 1.59 14.54; As59 1.86 1.58 14.20; F61 3.33 -1.60 15.61; F63 2.44 0.50 17.46; H64 1.30 2.60 15.16; F65 0.56 -0.80 15.57", "the saddle": "Ga38 2.00 2.77 12.24; As43 4.00 -1.24 12.47; As47 0.00 -1.44 12.25; Ga49 4.08 -0.22 15.31; Ga51 -3.95 0.37 13.86; Ga53 -0.07 0.38 13.83; As55 5.90 1.44 14.21; As57 -2.01 1.61 14.52; As59 2.07 1.39 14.25; F61 5.55 -1.27 15.44; F63 3.99 0.86 16.73; H64 1.58 2.48 15.20; F65 2.73 -1.41 15.41", "the path's end": "Ga38 1.98 2.71 12.31; As43 4.02 -1.19 12.49; As47 0.02 -1.42 12.25; Ga49 5.55 -0.08 15.83; Ga51 -3.86 0.21 14.03; Ga53 0.02 0.42 13.83; As55 6.11 1.60 14.19; As57 -1.94 1.58 14.55; As59 2.14 1.40 14.38; F61 7.33 -0.80 15.56; F63 5.55 0.60 17.45; H64 1.41 2.53 15.12; F65 4.44 -1.44 15.66"}, "run_times": ["search for the lowest product with the learned potential PET-MAD and D3(BJ), 5 runs (62 to 66 atoms): 62 to 191 s each on 16 vCPUs (AMD EPYC, Intel Xeon).", "r²SCAN+rVV10 relaxation in VASP, with the learned potential PET-MAD choosing the steps, 13 runs (60 to 66 atoms): 416 to 2,182 s each on 32 vCPUs (AMD EPYC, Intel Xeon).", "r²SCAN+rVV10 single point in VASP, after a rough start in RPBE, 16 runs (60 to 66 atoms): 350 to 1,250 s each on 32 vCPUs (AMD EPYC, Intel Xeon).", "r²SCAN+rVV10 relaxation of a molecule in VASP, with the learned potential PET-MAD choosing the steps, 3 runs (2 to 4 atoms): 112 to 259 s each on 8 vCPUs (AMD EPYC, Intel Xeon).", "r²SCAN+rVV10 single point of a molecule in VASP, after a rough start in RPBE, 3 runs (2 to 4 atoms): 94 to 196 s each on 8 vCPUs (AMD EPYC, Intel Xeon).", "relaxations with the learned potential PET-MAD and D3(BJ) (66 atoms): 74 s on 8 vCPUs (AMD EPYC).", "search for the step's paths with the learned potential PET-MAD and D3(BJ) (66 atoms): 286 s on 16 vCPUs (AMD EPYC).", "starts for a second search with the learned potential PET-MAD and D3(BJ) (66 atoms): 163 s on 8 vCPUs (AMD EPYC).", "searches for saddles and their ends with a learned potential, and not DFT (66 atoms): 26 s on one shared H100.", "single points on a second search's paths with the learned potential PET-MAD and D3(BJ) (66 atoms): 28 s on 4 vCPUs (AMD EPYC).", "r²SCAN+rVV10 search for saddles and their ends in VASP, with the learned potential PET-MAD choosing the steps (66 atoms): 15,350 s on 32 vCPUs (AMD EPYC).", "first guesses at the step's saddles with the learned potential PET-MAD and D3(BJ) (66 atoms): 92 s on 16 vCPUs (Intel Xeon).", "relaxations with a learned potential, and not DFT (62 atoms): 3 s on one shared H100.", "checks of the proposed structures with the learned potential PET-MAD and D3(BJ) (66 atoms): 32 s on 8 vCPUs (Intel Xeon).", "rev-vdW-DF2 single point of a molecule in VASP, after a rough start in RPBE (4 atoms): 61 s on 8 vCPUs (AMD EPYC).", "RPBE single point of a molecule in VASP, after a rough start in RPBE (4 atoms): 29 s on 8 vCPUs (AMD EPYC).", "HSE06-D3(BJ) single point of a molecule in VASP, after a rough start in RPBE (4 atoms): 42 s on 8 vCPUs (AMD EPYC).", "rev-vdW-DF2 single point in VASP, after a rough start in RPBE, 4 runs (62 to 66 atoms): 308 to 380 s each on 32 vCPUs (AMD EPYC, Intel Xeon).", "RPBE single point in VASP, after a rough start in RPBE, 4 runs (62 to 66 atoms): 155 to 310 s each on 32 vCPUs (AMD EPYC, Intel Xeon).", "HSE06-D3(BJ) single point in VASP, after a rough start in RPBE, 4 runs (62 to 66 atoms): 2,406 to 3,301 s each on 32 vCPUs (AMD EPYC, Intel Xeon).", "r²SCAN+rVV10 force constants by finite differences in VASP, 4 runs (62 to 66 atoms): 8,735 to 11,033 s each on 32 vCPUs (AMD EPYC, Intel Xeon).", "r²SCAN+rVV10 force constants by finite differences in VASP (4 atoms): 1,008 s on 8 vCPUs (AMD EPYC)."]}